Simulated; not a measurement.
{"formula": "Eu3Au", "space_group": "Pnma", "property": "electric field gradients and quadrupole couplings", "method": {"name": "r²SCAN", "program": "dft", "known_error": "These runs use the DFT code's usual PAW data, as the ground state did."}, "notes": ["The gradients are for atoms at rest. Vzz is the tensor's principal value of largest size. A coupling is the size of eQVzz/h, for the isotope's tabulated quadrupole moment Q (Stone, IAEA, INDC(NDS)-0833, 2021). A site's number counts its element's sites in the structure's order.", "Spin–orbit coupling is left out, which can move the gradients at and beside Eu and Au. In our tests it moved some heavy elements' by next to nothing, and Bi's in Bi₂Se₃ by over half.", "We haven't compared a gradient at Eu with measurement, so the known error doesn't cover it.", "The gradients are those of the magnetic state, whose order, uneven filling of the orbitals or slight distortion can give a site a gradient or an asymmetry that the structure's symmetry forbids. Where it makes a site's atoms differ, the largest is given. An NQR line leaves out the hyperfine field of that order, which would split it.", "The remaining notes are on the crystal's structure and ground state.", "r²SCAN puts Eu's filled 4f levels too high, which narrows the gap of a compound of divalent Eu or closes it, and its volume can be 5% too small.", "r²SCAN can choose the wrong magnetic order in a metal."], "caution": "Some of these results are doubtful; see the notes after them.", "structure": {"cell": {"a": 7.786, "b": 10.22, "c": 6.909}, "sites": [["Eu", "4c", 0.0261, 0.25, 0.1402], ["Eu", "8d", 0.1755, 0.06, 0.6662], ["Au", "4c", 0.3796, 0.25, 0.9391]], "relaxed_in": "r²SCAN", "starting_structure": "a calculated one from the Materials Project"}, "values": {"sites": {"Eu1": {"Vzz_1e21_V_per_m2": -7.58, "asymmetry": 0.93, "isotope": "151Eu", "quadrupole_coupling_size_MHz": 165, "highest_NQR_line_MHz": 44.3}, "Eu2": {"Vzz_1e21_V_per_m2": 6.32, "asymmetry": 0.46, "isotope": "151Eu", "quadrupole_coupling_size_MHz": 138, "highest_NQR_line_MHz": 39.9}, "Au": {"Vzz_1e21_V_per_m2": 15.3, "asymmetry": 0.04, "Vzz_axis": "at 34° to its shortest bond (to Eu)", "isotope": "197Au", "quadrupole_coupling_size_MHz": 202, "highest_NQR_line_MHz": 101}}}, "ground_state": {"method": "r²SCAN", "program": "dft", "energy_above_hull_meV_per_atom": 0, "magnetic_order": "ferromagnetic"}, "notes_on_the_results": {"notes": ["Among the atoms of Au, Vzz lies along 2 different directions.", "By Löwdin's projections in the DFT code, Au's d orbitals hold 9.60 electrons, and dxy + dx²−y² − (dxz + dyz)/2 − dz² is +0.01, with z along the axis of Vzz. These counts move charge from anions to cations, so they compare only between sites with like neighbours, and to about 0.03 electron. A positive imbalance makes Vzz more positive, but uneven p orbitals, which aren't counted, often outweigh it.", "The gradient at Au is less sure than the known error says. Those of linear gold(I) were 11 to 38% too small, and those of square-planar gold(III) up to 1.9 mm/s off, most of all where the measured one is near zero.", "At Eu1 and Eu2, a coarser mesh of k-points may change the gradient by up to a quarter, or by 0.04 × 10²¹ V/m² where it is small.", "Where the asymmetry is near 1, Vzz's sign and axis say little."]}, "run_times": {"this_property": ["r²SCAN single point with electric field gradients (16 atoms, 336 k-points, spin-polarised): 5.5 min on 16 vCPUs (Intel Xeon).", "r²SCAN single point with electric field gradients on a coarser k-mesh as a check (16 atoms, 180 k-points, spin-polarised): 3.9 min on 16 vCPUs (Intel Xeon).", "r²SCAN single point (16 atoms, 180 k-points, spin-polarised): 2.5 min on 16 vCPUs (AMD EPYC).", "Together these used 3.1 vCPU-hours."]}}